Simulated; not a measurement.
{"formula": "CaCoGa5", "space_group": "P4/mmm", "property": "optical response and colour of a metal", "method": {"name": "r²SCAN", "program": "dft", "known_error": "In our tests on 21 metals, its reflectance near 633 nm missed the measured one by 4 percentage points in the median, but by 19 to 28 in copper, TiN and AuAl₂, and in an earlier test by 38 in VN."}, "notes": ["The spectrum is that of independent particles, without local fields or spin–orbit coupling. The free electrons' damping isn't calculated, but taken as 0.1 eV. The transitions between bands are smeared by 0.1 eV, and their lifetimes, which would smooth peaks and dips, are left out.", "A reflectance is a flat surface's at normal incidence, and the colour is that of its mirror reflection in daylight. They and ε are means over polarisations. The film is free-standing and has that mean ε, and the sunlight is AM1.5G. The sphere is far smaller than the wavelength, and a value for a range is a mean over photon energy. The dip is the lowest clear local minimum from 390 to 750 nm, and its place is only rough.", "The lowest plasmon is taken as the first energy at which ε₁ rises through zero with an ε₂ under 2, or under 5 if that zero is sharp. The strongest peak of energy loss can lie far higher. Over 8 eV ε₁ often grazes zero, so the plasmon can be many eV wide, and another zero could have counted. Its energy hasn't been tested against measurement.", "The remaining notes are on the crystal's structure and ground state.", "r²SCAN puts the magnetic metals Cr, Fe and Co too low in energy beside many of their compounds, so one that has been made can seem unstable, most of all where that element is among its competing phases."], "values": {"unscreened_plasma_energy_of_free_electrons_eV": 4.81, "least_unscreened_plasma_energy_over_polarisations_eV": 4.32, "polarisation_of_plasmon_and_onset": "across c", "lowest_plasmon_eV": 14.4, "interband_onset_eV": null, "reflectance_percent": {"450 nm": 66, "550 nm": 64, "633 nm": 57, "650 nm": 57}, "permittivity_at_633_nm": {"ε1": 3.8, "ε2": 29}, "dip_in_reflectance": {"wavelength_nm": 630, "reflectance_percent": 57}, "interband_ε2": {"0.5 eV": 43, "0.75 eV": 32, "1 eV": 34, "1.25 eV": 36, "1.5 eV": 35, "2 eV": 30, "3 eV": 17, "5 eV": 5.7}, "colour_CIELAB": {"L*": 83, "a*": -4, "b*": -3, "C*": 5}, "sunlight_absorbed_by_an_opaque_piece_percent": 37, "daylight_through_a_10_nm_film_percent": 12, "width_of_hyperbolic_range_eV": 0.0, "absorption_of_a_small_sphere_in_water_um2_per_um3": {"400 to 700 nm": 10, "700 to 1350 nm": 4.0}, "mean_interband_ε2_from_800_to_2500_nm": 35}, "structure": {"cell": {"a": 4.2, "c": 6.779}, "sites": [["Ca", "1a", 0, 0, 0], ["Co", "1b", 0, 0, 0.5], ["Ga", "1c", 0.5, 0.5, 0], ["Ga", "4i", 0, 0.5, 0.3113]], "relaxed_in": "r²SCAN", "starting_structure": "a calculated one from the Alexandria database"}, "ground_state": {"method": "r²SCAN", "program": "dft", "energy_above_hull_meV_per_atom": 71, "magnetic_order": "none"}, "notes_on_the_results": {"notes": ["The free electrons' plasma energy is 4.81 eV (5.0 across c and 4.3 along c). The plasmon is given for light polarised across c, where the crystal conducts best. That polarisation's ε₁ first rises through zero at 1.27 eV, but with an ε₂ of 30 that is too damped to count as a plasmon. The lowest zero that is sharp, or has little loss, is the plasmon at 14.40 eV.", "Up to 8 eV, the mean ε₂ of the transitions between bands has a local peak of 36 at 2.2 eV. For light polarised across c, the ε₂ of the transitions between bands is already over 1 at 0.3 eV, the lowest energy that is looked at, so no onset is given. A clear window, in which it stays under 1 just above the plasmon, is looked for only where the plasmon lies under 5 eV.", "At 633 nm, depending on the polarisation, it reflects 54% across c and 63% along c, a contrast of 9 points.", "The absorption of a small sphere of it in water has no strong, clear peak between 0.5 and 5 eV, but rises to 93 μm² per μm³ by 5 eV. The sphere's plasmon needs ε₁ near −3.5 and a small ε₂.", "From 0.76 eV to 1.26 eV, ε₁ is negative for one polarisation and positive for another, and that is the widest of several such stretches. But to count as hyperbolic it has to be larger in size than ε₂ in both, and no such range is 0.05 eV wide. Within that stretch it comes nearest at 0.82 eV, where ε is −11 + 39i across c and 8.6 + 28i along c."]}, "run_times": {"this_property": ["r²SCAN single point with independent-particle optics (7 atoms, 512 k-points, 94 bands, k·p interpolation between the k-points): 67 s on 4 vCPUs (AMD EPYC)."]}}